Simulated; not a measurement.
{"formula": "CdCr2Se4", "space_group": "Fd-3m", "property": "relaxed structure and ground state", "method": {"name": "PBE0", "program": "dft", "in_general": "The crystal is relaxed with density functional theory in a plane-wave PAW code, using PBE0, a hybrid functional with a quarter of exact exchange, with spin. DFT starts from a learned potential's guess (PET-MAD or PET-OMat) where that lies near the starting structure, and from the starting structure too where the guess goes far. A few collinear magnetic orders are tried wherever a moment survives, and the relaxation keeps the starting symmetry unless such an order lowers it. All this is at 0 K, for perfectly ordered crystals, without zero-point energy, spin–orbit coupling, a Hubbard U or long-range dispersion forces. Here r²SCAN relaxes each crystal first and searches its magnetic orders. PBE0 then relaxes it again on a coarser k-mesh, and its energy is corrected to the usual mesh by the change that r²SCAN shows between the two. In HSE06, where we tested it, that leaves an error of about 2 meV per atom in an insulator, and up to 20 in a metal. Where both functionals give a crystal no moments and a gap of over 0.15 eV, and r²SCAN shows that the coarser mesh displaces its structure, that is corrected in the same way."}, "caution": "Some of these results are doubtful; see the notes after them.", "structure": {"origin_choice": 2, "cell": {"a": 10.805}, "sites": [["Cd", "8a", 0.125, 0.125, 0.125], ["Cr", "16d", 0.5, 0.5, 0.5], ["Se", "32e", 0.2648, 0.2648, 0.2648]], "relaxed_in": "PBE0", "starting_structure": "a measured one from the Crystallography Open Database", "before_relaxation": {"space_group": "Fd-3m", "origin_choice": 2, "cell": {"a": 10.74}, "sites": [["Cd", "8a", 0.125, 0.125, 0.125], ["Cr", "16d", 0.5, 0.5, 0.5], ["Se", "32e", 0.2644, 0.2644, 0.2644]]}}, "values": {"volume_Å3_per_atom": 22.53, "density_g_per_cm3": 5.6, "formation_energy_eV_per_atom": -0.866, "band_gap_eV": 1.93, "least_direct_gap_eV": 2.29, "magnetic_order": "ferromagnetic", "net_spin_moment_μB_per_formula_unit": 6.0, "largest_atomic_spin_moment_μB": 3.03}, "measured": ["Measured at an unlisted temperature: a = 10.740 Å (Raccah et al., Journal of Applied Physics, 1966; COD 9012053). The relaxed volume is 1.8% larger. In the measured cell, the relaxed fractional coordinates put every atom within 0.01 Å of its measured place."], "notes_on_the_results": {"notes": ["Relaxed CdCr₂Se₄: space group Fd-3m, 14 atoms in the primitive cell, 22.53 Å³ per atom, 5.60 g/cm³", "Neighbours: Cd has 4 Se at 2.62 Å [CdSe₄ tetrahedron]. Cr has 6 Se at 2.55 Å [CrSe₆ octahedron, angles 83 to 97°]. Se has 3 Cr at 2.55 Å and 1 Cd at 2.62 Å. The shortest Cr–Cr distance is 3.82 Å.", "Formation energy: −0.866 eV per atom, from hcp Cd (space group P6_3/mmc), antiferromagnetic bcc Cr (space group Im-3m) and trigonal Se (space group P3_121).", "Magnetism: ferromagnetic, with a net moment of 6.00 μB per formula unit (μ₀M = 0.443 T). The moments within atomic spheres, whose radii are about 0.4 of each atom's shortest bond and so grow with it, are Cr 3.03, Se −0.13 μB. r²SCAN searched the magnetic orders from six collinear starts, and its best with opposed spins was then relaxed in PBE0 too. In PBE0 that lies 15.9 meV per Cr above parallel spins. In r²SCAN itself, the best order with opposed spins lies 17.1 meV per Cr above parallel spins.", "r²SCAN had relaxed the crystal to 22.56 Å³ per atom.", "In our tests HSE06 gave gaps of over 1 eV to several magnetic chalcogenides of V to Ni that may really be metals. So this one's gap may be false too, and its energy and structure are less sure than usual.", "Band gap (PBE0): 1.93 eV, indirect, from Γ to a point near k = (0.86, 0, 0). Both edges belong to the majority spin. The least direct gap within one spin is 2.29 eV, at Γ. On this structure r²SCAN's gap is 0.89 eV, and its least direct gap within one spin is 1.07 eV. Here k is in the reciprocal axes of the conventional cell."], "on_the_method": {"caveats": ["In our tests HSE06 gave gaps of over 1 eV to several magnetic chalcogenides of V to Ni that may really be metals. So this one's gap may be false too, and its energy and structure are less sure than usual."]}}, "run_times": {"this_calculation": ["r²SCAN single point, 9 runs: from 16 s (14 atoms, 4×4×4 k-mesh, light settings) to 95 s (28 atoms, 16 k-points, spin-polarised) on 4 vCPUs, summing to 7.7 min.", "r²SCAN single point, 5 runs (28 atoms, spin-polarised): from 29 s to 2.0 min (both of those: 32 k-points, light settings) on 16 vCPUs, summing to 5.7 min.", "r²SCAN relaxation, 2 runs (spin-polarised): 1.9 min (14 atoms, 4×4×4 k-mesh, 6 steps) and 11 min (28 atoms, 64 k-points, 5 steps) on 16 vCPUs (Intel Xeon).", "PBE0 single point, 3 runs (14 atoms, spin-polarised): from 98 s (3×3×3 k-mesh) to 2.0 min (32 k-points) on 16 vCPUs, summing to 5.5 min.", "PBE0 single point, 2 runs (28 atoms, 16 k-points, spin-polarised): 4.7 to 9.4 min each on 32 vCPUs.", "PBEsol+U single point, 12 runs (spin-polarised): from 21 s (14 atoms, 2×2×2 k-mesh) to 1.7 min (28 atoms, 4 k-points) on 4 vCPUs (Intel Xeon), summing to 9.7 min.", "PBEsol+U search for the lowest filling of the orbitals, 2 runs (spin-polarised, light settings): 17 s (14 atoms, 2×2×2 k-mesh) and 43 s (28 atoms, 4 k-points) on 4 vCPUs (Intel Xeon).", "PBE0 relaxation (14 atoms, 32 k-points, spin-polarised, 4 steps): 4.2 min on 16 vCPUs (Intel Xeon).", "PBE0 relaxation (28 atoms, 16 k-points, spin-polarised, 4 steps): 14 min on 32 vCPUs (AMD EPYC).", "r²SCAN single point with band energies (14 atoms, 5×5×5 k-mesh, bands at 33 k-points, spin-polarised): 25 s on 16 vCPUs (AMD EPYC).", "r²SCAN single point with band energies (14 atoms, 5×5×5 k-mesh, bands at 12 k-points, spin-polarised): 44 s on 4 vCPUs (AMD EPYC).", "PBE0 single point with band energies (14 atoms, 3×3×3 k-mesh, bands at 2 k-points, spin-polarised): 62 s on 16 vCPUs (AMD EPYC).", "Together these used 24 vCPU-hours."]}}